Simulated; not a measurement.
{"defect": "N in place of O", "place": "9.8 Å from the electrode's outer plane at interface 1, in the monoclinic HfO₂", "stack": "monoclinic HfO₂(010) between W(110) electrodes", "series": ["N in place of O, in a stack of monoclinic HfO₂(010) between W(110) electrodes, by its depth", "Impurities in place of O in the middle of the oxide, in a stack of monoclinic HfO₂(010) between W(110) electrodes, by the element", "N in place of O in the middle of the oxide, for monoclinic HfO₂ between electrodes, by the electrode"], "model": "The clean cell has 243 atoms and an area of 107 Å², with sides of 10.6 and 10.2 Å. It repeats the electrode and the oxide with no vacuum, so it's a shorted capacitor with two interfaces, whose outer planes of metal are 21.1 Å apart. The electrode is 5 atomic planes of bcc W(110). It's strained by +1.9% and −1.6% in the plane, to fit the oxide, which has r²SCAN's lattice. The oxide has its exact formula, with no further oxygen for the electrode. From interface 1 to 2, its planes of 8 cations have 8, 16, 16, 16, 16, 16, 16 and 8 O atoms before, between and after them. The learned potential PET-MAD annealed its faces from 2200 K, with springs that kept the electrode whole and the layers from mixing. r²SCAN took the lowest of 3 such stacks, tried 14 local disturbances on it (none of the last round lowered it by over 0.06 eV), and relaxed its atoms and period. It is one model, and a real interface has many structures.", "method": "Plane-wave PAW DFT, with waves that fade out about a cutoff of 510 eV and end at 561, a shifted 2×2×1 k-mesh and 0.2 eV of Gaussian smearing, extrapolated to none. The meta-GGA r²SCAN and the screened hybrid HSE06 each relaxed all the atoms, and the meta-GGA LAK is a single point on r²SCAN's structures. Each functional's last run had a search for lower electronic states, and a free spin unless a note says otherwise. A hybrid gives the oxide the widest gap of these, and is the least suited to the metal. The learned potential PET-MAD relaxed 13 starts at this site. r²SCAN relaxed 1 of the resulting forms, and then the lowest with its ions moved as for a higher and a lower charge. HSE06 began from r²SCAN's lowest, from any near rival of another charge, and with those moves if a level lay near the Fermi level. Before r²SCAN's lowest form was chosen, another learned potential relaxed 64 distortions of the best so far, which gave no new form to try. The lattice is the clean stack's. Every formation energy includes r²SCAN's step to a 4×4×1 mesh, which is +0.00 eV. The oxide's band edges are its bulk's in the same functional, lined up by the potential at its inner atoms. The cell is neutral, so any charge on the defect comes from the electrodes, whose Fermi level sets it. Every value is for this cell's 9.4 × 10¹³ defects per cm², with no correction to a lone defect. Inside the oxide that density favours smaller charges, lowers a positive defect's levels and raises a negative one's. No value has vibrations or temperature.", "known_errors": "Against 10 measured barriers for electrons, in stacks with stoichiometric interfaces, HSE06 was 1.34 eV off on average (42% of their size), mostly too low. That failed our check, as it did no better between like cases than predicting no change. Against 8 measured barriers for electrons, in stacks with oxidised interfaces, HSE06 was 0.80 eV off on average (25% of their size), mostly too low. That failed our check, as it did no better between like cases than predicting no change. A defect's shift of the barrier had the measured sign in 9 of 9 cases in HSE06, as a median over sites, though 7 of those medians were under 0.1 eV. No formation energy or size of a shift was checked. Where this model's barriers differ from a real gate's, a defect inside the oxide can take another charge there, and its energy differs by about its charge times that. In r²SCAN, doubling the cell's area (at one k-point) lowered the formation energies of charged defects inside the oxide by 0.07 to 0.21 eV in HfO₂ (four cases, averaging 3.5% of their mean size) and by 0.4 to 0.5 eV in SiO₂ (three, 23%). It moved two in amorphous Al₂O₃ by −0.1 and +0.7 eV, the second of which had rebuilt the small cell's glass, and two at an interface by up to 0.06 eV. A harder search, from other random starts, agreed within 0.02 eV in 22 of 23 sampled cases, and lowered one O vacancy in a glass by 1.4 eV (23%). Both used only PET-MAD. Further starts from another learned potential lowered 5 of 50 cases by over 0.1 eV, by a median of 0.4 eV (19%) and up to 4.8, and the method says whether this case had those. No search annealed, so a lower form can still be missed, above all in a glass.", "conventions": "A formation energy exchanges atoms with N₂ molecules and O₂ molecules. Edges and peaks count from the Fermi level, and the near atoms' places from the defect, with z rising through the oxide from interface 1 to 2. The barrier runs from the Fermi level to the oxide's conduction edge, and HSE06's is for its own relaxed stack. The bands' shift fades towards a far electrode because the two are shorted. A peak is one in the density of Kohn–Sham states on the oxide's atoms near the defect, between −5 and +2.8 eV, and isn't a charge transition level. An orbital of both spins that lay wholly on those atoms would count as two states. The defect's charge state counts from the clean site, and is inferred from the count of electrons, the spin and the electrode's gain of Bader electrons, where those agree. Other charge states are given if they were found within 0.7 eV in r²SCAN, or 0.35 in HSE06. The electrode's gain is a tenth to four fifths of the charge, since the oxide's polarisation offsets part of it, and its outer layer can take part.", "the_site_in_the_clean_stack_in_r²SCAN": [{"atom": "O155", "bonds_angstrom": ["Hf 2.03", "Hf 2.06", "Hf 2.14"], "bader_charge": -1.34}], "formation_energy_eV": {"HSE06": 3.76, "LAK": 3.84, "r²SCAN": 3.68}, "inferred_charge_state": {"HSE06": "−1", "LAK": "−1", "r²SCAN": "−1"}, "electron_barrier_of_the_clean_interface_eV": {"HSE06": 1.44, "LAK": 1.17, "r²SCAN": 1.04}, "agreement_of_the_functionals": {"formation_energy": "the same sign in all, with a spread of 0.16 eV, or 4% of its mean size"}, "relaxed_structure": {"HSE06": {"bonds_angstrom": {"N244": {"Hf139": 1.98, "Hf163": 2.01, "Hf158": 2.07}}, "largest_move_of_a_host_atom_angstrom": {"within 5 Å": 0.1, "beyond": 0.07}, "near_atoms_angstrom": {"N244": [0.0, 0.0, 0.0], "Hf139": [0.88, -1.01, -1.45], "Hf163": [-0.02, 1.7, 1.08], "Hf158": [-1.7, -0.99, 0.63], "O145": [-0.52, -2.5, -0.48], "O166": [-1.8, 0.73, 1.75], "O143": [2.68, -0.01, -0.89], "O142": [-2.7, 0.04, -0.84], "O179": [0.89, 0.73, 2.63], "O131": [0.96, 0.7, -2.65], "O151": [1.28, 2.64, -0.38], "O175": [-0.39, -1.93, 2.23], "O147": [-1.38, 2.65, -0.51], "O149": [2.13, -2.43, -0.39], "Hf161": [0.83, -3.3, 1.08], "O127": [-0.38, -1.92, -3.03], "O171": [2.26, -1.91, 2.12]}}, "r²SCAN": {"bonds_angstrom": {"N244": {"Hf139": 1.98, "Hf163": 2.01, "Hf158": 2.08}}, "largest_move_of_a_host_atom_angstrom": {"within 5 Å": 0.1, "beyond": 0.04}}}, "electrons": {"HSE06": {"oxide_edges_nearest_the_defect_in_the_clean_stack_eV": {"valence": -4.07, "conduction": 1.62}, "those_edges_as_the_layer_of_defects_shifts_them_eV": {"valence": -3.79, "conduction": 1.89}, "peaks_that_it_adds_in_that_gap": [{"eV": -3.62, "state": "filled", "states_on_the_near_atoms": 1.1, "mostly_on": ["N244", "Hf139"]}, {"eV": -3.16, "state": "filled", "states_on_the_near_atoms": 1.7, "mostly_on": ["N244"]}, {"eV": -2.75, "state": "filled", "states_on_the_near_atoms": 1.9, "mostly_on": ["N244"]}], "bader_electrons_gained_by_the_electrode": -0.28, "bader_charges": {"N244": -1.7, "Hf139": 2.67, "Hf163": 2.69, "Hf158": 2.71}, "their_changes_from_the_clean_stack": {"Hf139": -0.1, "Hf163": -0.08, "Hf158": -0.06}, "spin_on_the_near_atoms_muB": 0.0, "shift_of_the_oxide's_bands_eV_by_distance_from_that_interface": {"4 Å": 0.09, "7 Å": 0.23, "11 Å": 0.28, "14 Å": 0.2, "17 Å": 0.09}}, "LAK": {"oxide_edges_nearest_the_defect_in_the_clean_stack_eV": {"valence": -3.44, "conduction": 1.36}, "those_edges_as_the_layer_of_defects_shifts_them_eV": {"valence": -3.15, "conduction": 1.65}, "peaks_that_it_adds_in_that_gap": [{"eV": -3.04, "state": "filled", "states_on_the_near_atoms": 1.1, "mostly_on": ["N244", "Hf139", "Hf163"]}, {"eV": -2.61, "state": "filled", "states_on_the_near_atoms": 1.7, "mostly_on": ["N244"]}, {"eV": -2.24, "state": "filled", "states_on_the_near_atoms": 1.9, "mostly_on": ["N244"]}], "bader_electrons_gained_by_the_electrode": -0.28, "bader_charges": {"N244": -1.72, "Hf139": 2.68, "Hf163": 2.7, "Hf158": 2.72}, "their_changes_from_the_clean_stack": {"Hf139": -0.1, "Hf163": -0.07, "Hf158": -0.06}, "spin_on_the_near_atoms_muB": 0.0, "shift_of_the_oxide's_bands_eV_by_distance_from_that_interface": {"4 Å": 0.11, "7 Å": 0.25, "11 Å": 0.29, "14 Å": 0.21, "17 Å": 0.1}}, "r²SCAN": {"oxide_edges_nearest_the_defect_in_the_clean_stack_eV": {"valence": -3.36, "conduction": 1.23}, "those_edges_as_the_layer_of_defects_shifts_them_eV": {"valence": -3.09, "conduction": 1.5}, "peaks_that_it_adds_in_that_gap": [{"eV": -2.3, "state": "filled", "states_on_the_near_atoms": 2.6, "mostly_on": ["N244"]}], "bader_electrons_gained_by_the_electrode": -0.25, "bader_charges": {"N244": -1.66, "Hf139": 2.63, "Hf163": 2.65, "Hf158": 2.67}, "their_changes_from_the_clean_stack": {"Hf139": -0.1, "Hf163": -0.08, "Hf158": -0.06}, "spin_on_the_near_atoms_muB": 0.0, "shift_of_the_oxide's_bands_eV_by_distance_from_that_interface": {"4 Å": 0.1, "7 Å": 0.23, "11 Å": 0.27, "14 Å": 0.2, "17 Å": 0.09}}}, "run_times": ["search of the defect's forms with the learned potential PET-MAD (243 atoms): 158 s on 16 vCPUs (AMD EPYC).", "relaxation with r²SCAN (243 atoms): 144 s on 16 vCPUs (AMD EPYC).", "single point with r²SCAN, 4 runs (243 atoms): 370 to 1,912 s each on 32 vCPUs (AMD EPYC).", "relaxation with r²SCAN, 3 runs (243 atoms): 494 to 1,273 s each on 32 vCPUs (AMD EPYC).", "relaxations with a learned potential, and not DFT (243 atoms): 11 s on one shared H100.", "single point with HSE06, 3 runs (243 atoms): 525 to 581 s each on one H200.", "relaxation with HSE06, 2 runs (243 atoms): 44 to 62 s each on one H200.", "single point with LAK, 2 runs (243 atoms): 3,577 to 4,608 s each on 32 vCPUs (AMD EPYC)."]}